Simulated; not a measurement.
{"material": "amorphous SiO₂/largely crystalline HfO₂ with an oxide layer of 75% Al and 25% Sr", "family": "dipole layers between amorphous silica and largely crystalline hafnia", "design": {"dopant": "Al", "codopant": "Sr", "share": 25}, "added_cations_1e14_per_cm2": {"Al": 5.44, "Sr": 1.81}, "method": "Learned potentials made this structure. NEP89 quenched the two films, and PET-MAD relaxed them, and then, with every mass set to 25 u, melted the middle of the stack at 5000 K, held it at 3200 K for 4.5 ps, cooled it to 1400 K in 9 ps and then to 100 K, and relaxed it. r²SCAN at 500 eV (PAW, Γ point, dipole correction) then relaxed it for up to 12 steps, towards 0.12 eV/Å. Atoms tagged 0 stayed where the potentials put them, and those tagged 2 moved as one body. The undoped stacks' and crystalline oxides' values were calculated beforehand in the DFT code, with the same PAW files. A threshold shift is the vacuum step of a blank, which is the same stack with a layer of HfO₂, less this stack's.", "check_against_measurements": "This method missed its check: for six elements, differences between mean shifts were 0.32 V off, where 0.25 was allowed and predicting no change gives 0.44. That supports a large change's direction, and not its size. The other quantities are unchecked. Measured with Al alone, in other stacks: +40 mV for each 10¹⁴/cm² (Suarez-Segovia et al., IEEE Electron Device Letters), and +0.12 V for 0.56 nm of its oxide (Zheng et al., IEEE Transactions on Electron Devices, 2022). Measured with Sr alone, in other stacks: the most negative of five caps of unknown dose (Kirsch et al., Applied Physics Letters, 2008), whose shifts were 0.25 to 0.6 V in size (Sivasubramani et al., VLSI Symposium 2007).", "limits": "There is no silicon channel, gate metal or fixed charge, and the layer was put at the interface by hand. The potentials have no explicit long-range electrostatics. PET-MAD's energies favour large dipoles more than r²SCAN's do, so it probably exaggerates differences between layers. The slab's free faces can set its gap. The melt's height is fixed by an assumed volume for each oxide, which the added thickness mostly repeats.", "note": "This is one small glass. Its step scatters from glass to glass by 0.6 to 1.2 V, depending on the layer, so only the mean of many is a prediction. A state's shares are as the DFT code divides it among the atoms, and another division would give other shares.", "zero_of_the_shifts": "The blank only adds HfO₂ to HfO₂, which should shift nothing, yet its vacuum step lies 0.26 ± 0.05 V from that of the stack with no layer, for an unknown cause. So the zero of these shifts is unsure by about that much, and those from the blank were mostly more negative than the measured ones. This layer's mean shift is negative from the blank and positive from the stack with no layer, so the calculation doesn't show which way it moves a threshold.", "threshold_shift_of_all_cells_V": {"mean": -0.218, "standard_error": 0.081, "cells": 128, "mean_from_the_stack_with_no_layer": 0.046}, "r2SCAN": {"vacuum_step_hafnia_less_silica_eV": -1.039, "slab_gap_eV": 4.484, "highest_filled_state_shares": {"Si": 0.0, "O": 0.95, "Hf": 0.04, "Sr": 0.0, "Al": 0.0}, "lowest_empty_state_shares": {"Si": 0.0, "O": 0.39, "Hf": 0.61, "Sr": 0.0, "Al": 0.0}, "threshold_shift_V": -0.202, "largest_force_left_eV_per_angstrom": 0.102, "dopants": {"Al": {"effective_coordination_number": 4.08, "oxygen_bond_angstrom": 1.805, "share_of_its_oxygens_on_Si": 0.5, "share_of_its_oxygens_on_Hf": 0.5}, "Sr": {"effective_coordination_number": 4.86, "oxygen_bond_angstrom": 2.538, "share_of_its_oxygens_on_Si": 0.5, "share_of_its_oxygens_on_Hf": 0.75}}, "Si_O_Si_bridges": 40, "oxygens_on_one_Si": 16, "O_O_bonds": 0}, "structure_from_the_learned_potentials": {"cell_angstrom": [10.5, 10.5, 29.0], "elements": "Si Si O O O O Si Si O Si Si Si O O Si O O O O O Si Si Si O Si Si O O Si Si O Si O O O O O Si Si O O O O O O O O O O O Si O Si O O O Si O O O Si O O O O O O O O Si Si O O O O O Hf Hf Hf O O O Hf O O O O O Hf O Hf O Hf O O O O Hf O O Hf O Hf Hf Hf O O Hf Hf O Hf O O O O O Hf O O O O O Hf Hf Hf O Hf O Hf O O O O O O Hf O O O O O Hf O Hf O Sr O O O O O Al Al Al Al Al O Sr O O O O Al", "tags": "1110111010001000001010101001111100010000111001100100101001011110011001011121111112121222212121211222122211121122221211122121211222111122222211211111111111111111111", "positions_angstrom": [[0.255, 0.474, 11.359], [8.324, 0.917, 9.39], [1.984, 5.79, 9.784], [2.651, 1.291, 7.397], [2.823, 6.586, 13.375], [8.814, 7.757, 13.595], [2.258, 7.882, 12.61], [8.625, 1.405, 6.287], [6.494, 5.92, 11.199], [2.862, 2.906, 7.327], [1.826, 6.92, 8.68], [10.411, 3.842, 6.238], [0.934, 0.459, 15.17], [6.499, 3.457, 7.561], [7.624, 4.631, 7.605], [4.256, 3.054, 6.406], [7.015, 5.874, 6.781], [8.949, 10.359, 5.865], [0.762, 7.516, 12.196], [7.37, 8.236, 5.739], [1.64, 9.474, 15.093], [3.783, 0.12, 7.434], [2.853, 4.471, 10.115], [3.461, 9.398, 6.403], [7.84, 6.098, 10.345], [7.291, 8.768, 8.945], [8.755, 1.414, 7.93], [9.732, 0.913, 17.285], [10.014, 1.04, 15.713], [7.348, 2.469, 11.773], [10.242, 10.021, 12.508], [5.479, 4.874, 11.815], [2.096, 7.242, 5.534], [6.136, 8.044, 8.055], [7.091, 1.838, 5.801], [5.365, 5.248, 13.366], [9.135, 4.276, 7.15], [0.604, 6.722, 6.021], [6.324, 7.329, 6.592], [3.176, 3.6, 8.786], [0.47, 1.919, 12.154], [9.151, 5.845, 11.216], [7.849, 2.178, 10.283], [7.843, 4.937, 9.168], [9.776, 2.42, 5.656], [7.71, 7.733, 10.099], [1.556, 8.403, 9.282], [1.421, 3.504, 6.82], [3.222, 7.095, 7.857], [8.4, 3.118, 12.902], [3.409, 7.758, 6.379], [8.639, 8.682, 7.986], [5.356, 4.77, 14.915], [4.869, 7.239, 5.87], [2.424, 9.198, 13.673], [10.0, 7.893, 5.756], [8.78, 8.806, 6.338], [1.707, 0.132, 10.648], [7.026, 10.352, 9.193], [6.028, 3.365, 11.648], [1.888, 2.743, 12.446], [3.17, 8.59, 11.338], [1.949, 3.588, 11.078], [5.224, 0.85, 7.21], [3.758, 9.966, 8.895], [3.16, 1.933, 12.841], [4.142, 4.96, 10.931], [0.204, 5.249, 5.401], [0.657, 6.54, 7.639], [2.585, 9.42, 9.998], [5.748, 2.313, 6.689], [9.649, 0.402, 10.165], [8.404, 4.164, 17.981], [6.347, 2.494, 20.019], [7.931, 2.448, 23.594], [1.588, 0.635, 18.26], [5.148, 1.898, 16.46], [4.952, 4.01, 19.49], [5.181, 7.873, 19.411], [3.897, 2.122, 19.495], [3.386, 7.304, 18.49], [2.681, 5.953, 23.588], [10.041, 7.764, 19.51], [10.372, 2.451, 23.537], [2.627, 9.266, 16.311], [7.933, 5.947, 23.589], [2.674, 9.452, 23.591], [10.326, 7.704, 21.58], [9.077, 7.7, 23.166], [3.79, 4.777, 15.343], [6.49, 9.448, 22.066], [0.997, 2.512, 19.961], [9.078, 0.697, 23.169], [0.947, 5.906, 19.84], [7.604, 4.195, 21.777], [7.467, 1.781, 16.457], [9.116, 9.492, 19.105], [3.824, 0.699, 23.167], [5.076, 0.698, 21.582], [7.606, 0.696, 21.781], [2.316, 2.581, 18.335], [5.077, 7.697, 21.58], [3.824, 7.701, 23.164], [3.827, 4.2, 23.168], [10.356, 0.645, 19.364], [6.25, 9.533, 20.015], [0.826, 7.727, 17.951], [1.241, 5.953, 22.061], [7.502, 5.989, 17.473], [5.879, 5.864, 19.785], [6.491, 5.947, 22.066], [7.605, 7.699, 21.779], [5.076, 4.198, 21.584], [10.328, 0.699, 21.581], [1.039, 9.374, 19.98], [10.373, 5.952, 23.534], [1.9, 5.928, 17.949], [6.47, 7.68, 17.911], [3.247, 2.101, 16.639], [2.354, 7.703, 21.772], [2.356, 0.702, 21.775], [3.248, 4.515, 18.588], [6.49, 2.445, 22.067], [7.503, 2.422, 18.33], [1.238, 9.453, 22.061], [9.073, 2.276, 19.576], [2.32, 9.2, 18.297], [10.369, 9.453, 23.536], [1.241, 2.451, 22.063], [2.679, 2.452, 23.592], [6.354, 5.581, 15.884], [8.888, 6.161, 19.294], [1.319, 5.984, 15.837], [0.801, 4.11, 17.901], [5.115, 9.448, 23.534], [9.078, 4.196, 23.164], [5.121, 2.448, 23.54], [5.123, 5.952, 23.54], [7.926, 9.448, 23.599], [2.355, 4.201, 21.777], [3.946, 9.682, 19.288], [9.982, 4.236, 19.417], [10.327, 4.197, 21.578], [7.414, 1.769, 14.486], [5.756, 0.592, 14.999], [4.542, 0.153, 12.921], [1.364, 3.836, 13.634], [5.915, 3.192, 14.876], [9.648, 2.481, 15.012], [5.799, 3.536, 17.718], [8.844, 0.066, 14.906], [5.039, 0.579, 19.692], [10.205, 6.728, 15.322], [2.352, 5.308, 14.502], [9.752, 6.691, 12.572], [9.99, 3.698, 13.74], [8.94, 6.861, 16.507], [7.58, 9.661, 17.164], [5.854, 0.823, 18.064], [0.298, 8.494, 15.017], [6.905, 1.114, 12.574], [9.926, 5.484, 13.964], [9.555, 9.26, 13.855]]}, "structure_after_r2SCAN": {"cell_angstrom": [10.5, 10.5, 29.0], "elements": "Si Si O O O O Si Si O Si Si Si O O Si O O O O O Si Si Si O Si Si O O Si Si O Si O O O O O Si Si O O O O O O O O O O O Si O Si O O O Si O O O Si O O O O O O O O Si Si O O O O O Hf Hf Hf O O O Hf O O O O O Hf O Hf O Hf O O O O Hf O O Hf O Hf Hf Hf O O Hf Hf O Hf O O O O O Hf O O O O O Hf Hf Hf O Hf O Hf O O O O O O Hf O O O O O Hf O Hf O Sr O O O O O Al Al Al Al Al O Sr O O O O Al", "tags": "1110111010001000001010101001111100010000111001100100101001011110011001011121111112121222212121211222122211121122221211122121211222111122222211211111111111111111111", "positions_angstrom": [[0.232, 0.36, 11.314], [8.344, 0.882, 9.375], [1.978, 5.801, 9.79], [2.651, 1.291, 7.397], [2.725, 6.418, 13.263], [8.517, 7.742, 13.343], [2.112, 7.706, 12.517], [8.625, 1.405, 6.287], [6.206, 5.992, 10.962], [2.862, 2.906, 7.327], [1.826, 6.92, 8.68], [10.411, 3.842, 6.238], [0.816, 0.192, 15.166], [6.499, 3.457, 7.561], [7.624, 4.631, 7.605], [4.256, 3.054, 6.406], [7.015, 5.874, 6.781], [8.949, 10.359, 5.865], [0.599, 7.318, 12.167], [7.37, 8.236, 5.739], [1.499, 9.21, 15.012], [3.783, 0.12, 7.434], [2.739, 4.414, 10.119], [3.461, 9.398, 6.403], [7.698, 6.085, 10.342], [7.291, 8.768, 8.945], [8.755, 1.414, 7.93], [9.535, 0.688, 17.188], [9.891, 0.84, 15.614], [7.317, 2.458, 11.663], [10.291, 9.867, 12.455], [5.407, 4.849, 11.738], [2.096, 7.242, 5.534], [6.136, 8.044, 8.055], [7.091, 1.838, 5.801], [5.473, 5.146, 13.311], [9.135, 4.276, 7.15], [0.604, 6.722, 6.021], [6.324, 7.329, 6.592], [3.176, 3.6, 8.786], [0.361, 1.802, 12.09], [8.868, 5.667, 11.34], [7.961, 2.185, 10.232], [7.843, 4.937, 9.168], [9.776, 2.42, 5.656], [7.72, 7.727, 10.097], [1.502, 8.42, 9.201], [1.421, 3.504, 6.82], [3.222, 7.095, 7.857], [8.325, 2.998, 12.883], [3.409, 7.758, 6.379], [8.639, 8.682, 7.986], [5.32, 4.5, 14.796], [4.869, 7.239, 5.87], [2.262, 9.013, 13.577], [10.0, 7.893, 5.756], [8.78, 8.806, 6.338], [1.711, 0.098, 10.618], [7.026, 10.352, 9.193], [6.069, 3.414, 11.435], [1.741, 2.679, 12.325], [3.043, 8.453, 11.267], [1.715, 3.515, 10.939], [5.224, 0.85, 7.21], [3.758, 9.966, 8.895], [3.06, 1.935, 12.702], [3.945, 4.791, 11.091], [0.204, 5.249, 5.401], [0.657, 6.54, 7.639], [2.556, 9.38, 9.952], [5.748, 2.313, 6.689], [9.632, 0.26, 10.12], [8.364, 3.729, 17.861], [6.284, 1.962, 19.823], [7.882, 1.982, 23.409], [1.469, 0.188, 18.071], [5.105, 1.528, 16.285], [4.913, 3.528, 19.308], [5.11, 7.464, 19.246], [3.849, 1.649, 19.278], [3.32, 6.878, 18.354], [2.632, 5.487, 23.403], [9.969, 7.324, 19.313], [10.324, 1.985, 23.352], [2.518, 8.878, 16.174], [7.884, 5.481, 23.404], [2.625, 8.986, 23.406], [10.277, 7.238, 21.395], [9.028, 7.234, 22.982], [3.743, 4.561, 15.167], [6.441, 8.982, 21.882], [0.952, 2.061, 19.777], [9.029, 0.231, 22.984], [0.909, 5.461, 19.671], [7.555, 3.729, 21.592], [7.366, 1.512, 16.224], [9.068, 9.061, 18.872], [3.776, 0.233, 22.982], [5.028, 0.232, 21.397], [7.557, 0.23, 21.596], [2.264, 2.121, 18.143], [5.028, 7.231, 21.395], [3.776, 7.235, 22.979], [3.778, 3.734, 22.984], [10.278, 0.218, 19.214], [6.201, 9.1, 19.835], [0.759, 7.272, 17.765], [1.192, 5.487, 21.876], [7.399, 5.573, 17.48], [5.889, 5.397, 19.529], [6.442, 5.481, 21.881], [7.556, 7.233, 21.594], [5.028, 3.732, 21.399], [10.279, 0.233, 21.396], [0.968, 8.91, 19.801], [10.324, 5.486, 23.349], [1.884, 5.475, 17.833], [6.371, 7.303, 17.749], [3.19, 1.688, 16.439], [2.306, 7.237, 21.588], [2.307, 0.236, 21.59], [3.214, 4.051, 18.429], [6.441, 1.979, 21.882], [7.508, 1.956, 18.144], [1.189, 8.987, 21.877], [9.011, 1.848, 19.484], [2.254, 8.763, 18.153], [10.32, 8.987, 23.351], [1.192, 1.985, 21.879], [2.63, 1.986, 23.408], [6.322, 5.202, 15.843], [8.83, 5.698, 19.234], [1.3, 5.671, 15.758], [0.757, 3.668, 17.727], [5.066, 8.982, 23.349], [9.029, 3.73, 22.979], [5.072, 1.982, 23.356], [5.074, 5.486, 23.355], [7.877, 8.982, 23.414], [2.306, 3.735, 21.592], [3.912, 9.273, 19.073], [9.939, 3.776, 19.26], [10.278, 3.731, 21.394], [7.315, 1.519, 14.284], [5.693, 0.304, 14.749], [4.371, 0.061, 12.739], [1.219, 3.761, 13.521], [5.776, 2.906, 14.692], [9.634, 2.304, 14.946], [5.781, 3.106, 17.564], [8.772, -0.117, 14.745], [5.047, 0.158, 19.49], [10.21, 6.474, 15.475], [2.298, 5.114, 14.365], [9.551, 6.562, 12.616], [9.865, 3.612, 13.75], [8.853, 6.572, 16.566], [7.52, 9.185, 16.882], [5.844, 0.375, 17.831], [0.14, 8.224, 14.932], [6.763, 1.075, 12.336], [9.755, 5.395, 14.035], [9.46, 9.08, 13.702]]}, "run_times": ["melt and quench of 2 cells with the learned potential PET-MAD, 64 runs (163 atoms): 3,071 to 5,896 s each on 4 vCPUs (AMD EPYC, Intel Xeon).", "r²SCAN relaxation, 128 runs (163 atoms): 116 to 960 s each on 16 vCPUs (AMD EPYC, Intel Xeon).", "HSE06 single point, 4 runs (163 atoms): 497 to 855 s each on 16 vCPUs (AMD EPYC, Intel Xeon)."]}